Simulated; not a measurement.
{"formula": "Rb3Co2Br8", "space_group": "R-3m", "property": "plasma frequency and Fermi velocity", "method": {"name": "r²SCAN+U+rVV10 (U = 2.3 eV on Co)", "program": "The DFT code and BoltzTraP2 26.3.1", "known_error": "In our tests on 28 metals, its plasma frequencies missed the measured ones by 13% in the median and were mostly too high, most of all in the magnets Fe and FeSn, at 1.7 and 2.6 times the measured."}, "notes": ["BoltzTraP2 interpolated the bands from 165 irreducible k-points. The sums over the Fermi surface are at 300 K, without spin–orbit coupling. The plasma frequency is Drude's, unscreened. All electrons are taken to have one mean free path λ, which isn't calculated. Correlations that make electrons heavier are left out.", "These figures depend on the U, and this method can leave a real Mott insulator metallic.", "These are the figures of the magnetic order that is given, and can change much with that order.", "The remaining notes are on the crystal's structure and ground state.", "r²SCAN+U+rVV10 can choose the wrong magnetic order, or give one to a crystal that really has none."], "caution": "Some of these results are doubtful; see the notes after them.", "structure": {"cell": {"a": 7.26, "c": 28.613}, "sites": [["Rb", "3a", 0, 0, 0], ["Rb", "6c", 0, 0, 0.2065], ["Co", "6c", 0, 0, 0.4045], ["Br", "6c", 0, 0, 0.3218], ["Br", "18h", 0.1597, 0.8403, 0.1038]], "relaxed_in": "r²SCAN+U+rVV10 (U = 2.3 eV on Co)", "starting_structure": "a calculated one from the Alexandria database"}, "values": {"plasma_frequency_eV": 1.1, "rms_fermi_velocity_1e5_m_per_s": 1.53, "resistivity_times_mean_free_path_1e-16_ohm_m2": 71.4, "lowest_plasma_frequency_eV": 0.17, "highest_plasma_frequency_eV": 1.34, "resistivity_times_mean_free_path_along_best_axis_1e-16_ohm_m2": 48.3, "resistivity_times_mean_free_path_along_worst_axis_1e-16_ohm_m2": null, "spin_polarisation_of_current_percent": 100}, "ground_state": {"method": "r²SCAN+U+rVV10", "program": "dft", "energy_above_hull_meV_per_atom": 68, "magnetic_order": "ferromagnetic", "kind_of_order_is_decided_in_this_method": false}, "notes_on_the_results": {"notes": ["The plasma frequency is 1.34 eV in the ab plane and 0.17 along c, with a root mean square of 1.10.", "The resistivity times λ is 48.3 × 10⁻¹⁶ Ω m² in the ab plane and 1600 along c, with a harmonic mean of 71.4. A product of over 999 isn't given as a value, since it is only rough, and the k-mesh's noise can make it far too low.", "The mean plasma frequency is 1.10 eV for the majority spin and 0.02 eV for the minority spin, which add in squares. In these sums the two spins have 0.66 and 0.00 states per eV and atom. With one relaxation time, the current's spin polarisation is 100%, in favour of the majority spin.", "A plasma frequency under 0.2 eV may be mostly the k-mesh's noise.", "The remaining notes are on the crystal's structure and ground state.", "The magnetic order is undecided, since the lowest states are too close to rank with confidence.", "The crystal comes out as a metal with its U, which suits insulators: a U favours moments, and an order of charges or orbitals that would open a gap can be missed."]}, "run_times": {"this_property": ["r²SCAN+U+rVV10 single point with band energies, 5 runs (13 atoms, 196 k-points, spin-polarised): from 18 s (bands at 28 k-points) to 44 s (bands at 320 k-points) on 16 vCPUs (AMD EPYC), summing to 2.4 min.", "BoltzTraP2, band interpolation and Boltzmann transport, 3 runs (13 atoms, 12 bands): from 3 s (165 irreducible k-points) to 5 s (72 irreducible k-points) on 4 vCPUs (Intel Xeon), summing to 13 s.", "Together these used 40 vCPU-minutes."]}}